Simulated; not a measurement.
{"formula": "CaCuCmO3Cl", "space_group": "P4/nmm", "property": "magnetic ground state among collinear orders", "method": {"name": "r²SCAN", "program": "dft", "known_error": "On compounds of Ce, Yb and the actinides in our tests, it told rightly whether a magnet has a net moment or is an antiferromagnet in 29 of 41, and gave moments to 30 of 43 that have no magnetic order."}, "notes": ["The moments are spins alone, and a site's is that within a sphere whose radius is about 0.4 of its atom's shortest bond.", "The values with spin–orbit coupling rest on a further run, with no atom moved and the spins started along c. All the others leave it out.", "Nearly all the compounds of Cm from which the hull is built are copies of like elements' compounds, so a missing competing phase is likelier than usual.", "r²SCAN binds monovalent Cu in oxides too weakly against divalent Cu and the metal, by about 0.1 eV for each Cu atom in our test against measurement. So it makes Cu₂O unstable against CuO and Cu, though the real one is stable. r²SCAN binds monovalent Cu in halides too weakly against divalent Cu and the metal, by 0.3 to 0.5 eV for each Cu atom in our tests against measurement. So it makes the real CuCl, CuBr and CuI unstable, and halides with less Cu too stable.", "The fillings of the 5f orbitals in these states weren't compared, so some of the difference between them may not be a coupling of the spins.", "The ground state's band edges weren't searched for again with spin–orbit coupling, so its gap with that may be too wide. The ground state's two gaps alone don't show whether spin–orbit coupling has inverted the bands.", "With spin–orbit coupling a gap in r²SCAN is usually too narrow, unless the bands are inverted, so it needn't be nearer the real one than the gap without."], "caution": "Some of these results are doubtful; see the notes after them.", "structure": {"origin_choice": 2, "cell": {"a": 3.891, "c": 13.596}, "sites": [["Ca", "2c", 0.25, 0.25, 0.3382], ["Cu", "2c", 0.25, 0.25, 0.7757], ["Cm", "2c", 0.25, 0.25, 0.0911], ["O", "2a", 0.75, 0.25, 0], ["O", "4f", 0.75, 0.25, 0.2271], ["Cl", "2c", 0.25, 0.25, 0.5756]], "relaxed_in": "r²SCAN", "starting_structure": "a guess, made by putting other elements into another crystal's structure, with its cell estimated from like compounds, by learned potentials and a fit to DFT's volumes"}, "values": {"magnetic_order": "antiferromagnetic", "kind_of_order_is_decided_in_this_method": true, "net_moment_μB_per_formula_unit": 0.0, "site_moments_μB": {"Cu": [0.49, -0.49], "Cm": [6.33, -6.33]}, "with_spin_orbit": {"sizes_of_spin_moments_μB": {"Cu": 0.48, "Cm": 6.14}}, "without_it_on_the_same_k_points": {"sizes_of_spin_moments_μB": {"Cu": 0.49, "Cm": 6.33}}, "list_of_orders": [{"order": "the ground state's order (spins opposed in half of the Cm–Cu pairs at 3.28 Å, half of the Cm–Cm pairs at 3.71 Å, all of the Cu–Cu pairs at 3.89 Å and all of the Cm–Cu pairs at 4.28 Å)", "energy_meV_per_magnetic_atom": -85}, {"order": "spins opposed in half of the Cm–Cu pairs at 3.28 Å, half of the Cm–Cm pairs at 3.71 Å, all of the Cu–Cu pairs at 3.89 Å and none of the Cm–Cu pairs at 4.28 Å", "energy_meV_per_magnetic_atom": -84}, {"order": "spins opposed in all of the Cm–Cm pairs at 3.71 Å (no moment on Cu)", "energy_meV_per_magnetic_atom": -24}, {"order": "parallel spins (no moment on Cu)", "energy_meV_per_magnetic_atom": 0}]}, "ground_state": {"method": "r²SCAN", "program": "dft", "energy_above_hull_meV_per_atom": 11}, "notes_on_the_results": {"notes": ["By their coarse meshes of k-points, the list's energies can be several meV off.", "Spins are opposed in half of the Cm–Cm pairs at 3.70 Å and in all at 3.89 Å. The spins form alternating (110) layers, 2.8 Å apart. The pairs that O bridges at over 140° are Cu–O–Cu at 3.89 Å (178°), all opposed.", "This is the lowest state found from 15 collinear starts. The list's distances and energies, per Cm, are from rougher runs with fewer k-points, on the structure relaxed from parallel spins. With the two compared states relaxed and with the full k-points, this state lies 89 meV per Cm below parallel spins. The list leaves out further states, from −16.3 up. In the list, the states at −24 and 0 are metals.", "Without a U, the gap in r²SCAN of a compound with moments on an open d shell can be several times too narrow."]}}